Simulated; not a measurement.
{"formula": "Na3Sr3Sb2As", "space_group": "P-62m", "property": "Mössbauer parameters", "of": {"nucleus": "121Sb"}, "method": {"name": "r²SCAN+rVV10", "program": "dft", "known_error": "In our tests its isomer shifts missed 16 measured ones by 0.5 mm/s on average, and its quadrupole couplings missed 83 measured ones of various elements, three of them Sb's, by 10% in the median."}, "notes": ["The parameters are for atoms at rest. Velocities are for the γ ray of 37.13 keV. The coupling is eQVzz, for the ground level's tabulated quadrupole moment Q of −543 mb (Stone, IAEA, INDC(NDS)-0833, 2021).", "The isomer shift is against InSb, from the density at the nucleus by a straight line that is fitted to the measured shifts of 16 sites. In our tests that line put InSb itself at +0.47 mm/s, and not at zero. How well it ranks similar crystals hasn't been tested.", "Spin–orbit coupling is left out, which can move the gradients at and beside Sb. In our tests it moved some heavy elements' by next to nothing, and Bi's in Bi₂Se₃ by over half.", "The remaining notes are on the crystal's structure and ground state.", "The gap in r²SCAN+rVV10 is typically 20 to 30% too narrow, by our tests."], "values": {"sites": {"Sb": {"isomer_shift_mm_per_s": 1.52, "quadrupole_coupling_mm_per_s": 1.13, "Vzz_1e21_V_per_m2": -2.57, "asymmetry": 0, "Vzz_axis": "along c"}}}, "structure": {"cell": {"a": 8.096, "c": 4.758}, "sites": [["Na", "3f", 0.2338, 0, 0], ["Sr", "3g", 0.5973, 0, 0.5], ["Sb", "2c", "1/3", "2/3", 0], ["As", "1b", 0, 0, 0.5]], "relaxed_in": "r²SCAN+rVV10", "starting_structure": "a calculated one from the Open Quantum Materials Database"}, "ground_state": {"method": "r²SCAN+rVV10", "program": "dft", "energy_above_hull_meV_per_atom": 9, "magnetic_order": "none"}, "notes_on_the_results": {"notes": ["By Löwdin's projections, Sb's valence shell holds 1.51 s and 4.24 p electrons, of which the p orbital along the axis of Vzz holds 1.41 electrons, and the two across it 1.42 each on average. These counts move charge from anions to cations, so they compare only between sites with like neighbours, and to about 0.03 electron. In our tests an imbalance of under 0.2 electron followed the gradient poorly. In a few test crystals an s electron was worth about −19 mm/s of shift, and a p electron +1."]}, "run_times": {"this_property": ["r²SCAN+rVV10 single point with electric field gradients (9 atoms, 200 k-points): 39 s on 4 vCPUs (Intel Xeon).", "r²SCAN+rVV10 single point (9 atoms, 200 k-points): 32 s on 4 vCPUs (Intel Xeon).", "Together these used 4.7 vCPU-minutes."]}}